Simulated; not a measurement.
{"material": "amorphous SiO₂/largely crystalline HfO₂ with an oxide layer of 75% Be and 25% Ta", "family": "dipole layers between amorphous silica and largely crystalline hafnia", "design": {"dopant": "Be", "codopant": "Ta", "share": 25}, "added_cations_1e14_per_cm2": {"Be": 5.44, "Ta": 1.81}, "method": "Learned potentials made this structure. NEP89 quenched the two films, and PET-MAD relaxed them, and then, with every mass set to 25 u, melted the middle of the stack at 5000 K, held it at 3200 K for 4.5 ps, cooled it to 1400 K in 9 ps and then to 100 K, and relaxed it. r²SCAN at 500 eV (PAW, Γ point, dipole correction) then relaxed it for up to 12 steps, towards 0.12 eV/Å. Atoms tagged 0 stayed where the potentials put them, and those tagged 2 moved as one body. The undoped stacks' and crystalline oxides' values were calculated beforehand in the DFT code, with the same PAW files. A threshold shift is the vacuum step of a blank, which is the same stack with a layer of HfO₂, less this stack's.", "check_against_measurements": "This method missed its check: for six elements, differences between mean shifts were 0.32 V off, where 0.25 was allowed and predicting no change gives 0.44. That supports a large change's direction, and not its size. The other quantities are unchecked. No measured shift was compared for Be.", "limits": "There is no silicon channel, gate metal or fixed charge, and the layer was put at the interface by hand. The potentials have no explicit long-range electrostatics. PET-MAD's energies favour large dipoles more than r²SCAN's do, so it probably exaggerates differences between layers. The slab's free faces can set its gap. The melt's height is fixed by an assumed volume for each oxide, which the added thickness mostly repeats.", "note": "This is one small glass. Its step scatters from glass to glass by 0.6 to 1.2 V, depending on the layer, so only the mean of many is a prediction. A state's shares are as the DFT code divides it among the atoms, and another division would give other shares.", "zero_of_the_shifts": "The blank only adds HfO₂ to HfO₂, which should shift nothing, yet its vacuum step lies 0.26 ± 0.05 V from that of the stack with no layer, for an unknown cause. So the zero of these shifts is unsure by about that much, and those from the blank were mostly more negative than the measured ones.", "threshold_shift_of_all_cells_V": {"mean": 0.172, "standard_error": 0.075, "cells": 128, "mean_from_the_stack_with_no_layer": 0.437}, "r2SCAN": {"vacuum_step_hafnia_less_silica_eV": -2.076, "slab_gap_eV": 3.449, "highest_filled_state_shares": {"Si": 0.03, "O": 0.95, "Hf": 0.0, "Be": 0.01, "Ta": 0.0}, "lowest_empty_state_shares": {"Si": 0.01, "O": 0.33, "Hf": 0.29, "Be": 0.01, "Ta": 0.37}, "threshold_shift_V": 0.21, "largest_force_left_eV_per_angstrom": 0.091, "dopants": {"Be": {"effective_coordination_number": 3.26, "oxygen_bond_angstrom": 1.609, "share_of_its_oxygens_on_Si": 0.55, "share_of_its_oxygens_on_Hf": 0.65}, "Ta": {"effective_coordination_number": 5.53, "oxygen_bond_angstrom": 1.982, "share_of_its_oxygens_on_Si": 0.3, "share_of_its_oxygens_on_Hf": 0.6}}, "Si_O_Si_bridges": 37, "oxygens_on_one_Si": 22, "O_O_bonds": 0}, "structure_from_the_learned_potentials": {"cell_angstrom": [10.5, 10.5, 28.0], "elements": "Si O O O O Si O Si O O O O O O O O Si O O O O Si Si O Si Si Si Si O O O O O O O O O Si O O O Si Si O O O Si O Si Si Si Si O O Si O O O O O O O Si Si O O Si Si O Si O O O O O O O Hf O O O O O O Hf Hf Hf Hf Hf Hf Hf O O Hf Hf Hf Hf Hf Hf Hf Hf Hf Hf O O O O O Hf O O O Hf O O Hf O O O O O O O O O O O O O Hf O O Hf O O O O O Hf O O O O O O O Be Ta Be Be Ta Be O O O O O O O O Be Be O", "tags": "0000011001100101111111111000100010000001101111100111010010010100111111102211121211121211122221211111122122122111212211122212221222112222111221121111111111111111111", "positions_angstrom": [[9.438, 1.567, 7.277], [3.667, 6.087, 7.436], [10.252, 8.343, 5.657], [7.912, 2.169, 7.43], [0.241, 3.894, 8.558], [0.916, 10.219, 12.478], [0.543, 0.731, 13.681], [0.986, 3.529, 7.185], [6.335, 0.138, 7.192], [8.814, 4.237, 10.512], [4.91, 0.84, 11.323], [3.45, 8.221, 8.96], [4.907, 9.695, 5.3], [1.36, 2.356, 10.497], [9.073, 8.654, 8.156], [0.171, 3.477, 12.655], [0.787, 4.352, 15.327], [7.43, 0.121, 10.854], [2.773, 3.678, 12.184], [3.863, 3.714, 16.99], [2.522, 10.344, 12.206], [6.188, 6.753, 10.633], [0.397, 1.251, 15.164], [9.763, 6.13, 13.034], [10.073, 4.896, 9.653], [6.342, 1.71, 7.547], [2.511, 9.424, 8.37], [1.383, 8.343, 5.86], [0.443, 8.726, 12.894], [2.467, 2.821, 7.307], [5.47, 8.047, 7.24], [5.261, 2.635, 6.731], [6.842, 2.682, 11.426], [9.355, 0.16, 6.496], [1.267, 4.969, 6.511], [10.402, 2.577, 6.421], [9.43, 6.233, 8.897], [3.481, 10.419, 5.712], [10.253, 1.352, 8.671], [1.838, 10.411, 9.428], [5.804, 7.781, 11.891], [2.72, 5.62, 6.19], [4.956, 3.838, 15.698], [0.837, 4.998, 10.685], [6.003, 1.754, 9.141], [4.764, 9.858, 13.538], [1.314, 3.643, 11.54], [7.583, 8.795, 5.911], [6.082, 9.27, 6.376], [6.369, 1.303, 10.661], [3.975, 0.454, 12.559], [8.852, 7.678, 9.401], [2.229, 6.995, 5.426], [0.05, 0.25, 11.207], [9.071, 9.065, 6.567], [2.196, 9.582, 5.141], [1.686, 5.443, 14.555], [1.453, 8.596, 7.466], [3.56, 4.339, 5.524], [7.272, 7.438, 9.684], [3.37, 10.364, 7.352], [9.354, 8.45, 10.685], [4.518, 7.212, 8.249], [3.714, 2.834, 6.21], [9.284, 1.264, 15.62], [1.235, 2.702, 15.363], [2.166, 7.347, 18.014], [7.573, 4.112, 11.569], [5.92, 5.157, 15.818], [0.731, 1.007, 9.908], [4.084, 4.168, 14.404], [3.457, 1.497, 5.28], [0.374, 9.866, 20.832], [3.879, 2.092, 21.04], [2.093, 5.969, 18.872], [8.174, 8.954, 12.828], [5.544, 0.708, 19.183], [7.378, 0.62, 22.421], [5.692, 3.422, 19.148], [7.373, 9.866, 20.834], [6.951, 10.073, 14.803], [5.471, 5.955, 18.544], [1.178, 0.318, 16.246], [5.625, 7.026, 22.852], [7.574, 5.232, 18.72], [3.877, 0.618, 22.42], [8.853, 2.495, 17.247], [7.232, 9.888, 18.762], [3.052, 6.872, 14.871], [2.126, 8.457, 21.317], [9.126, 3.21, 21.336], [9.124, 4.584, 22.806], [2.127, 1.77, 22.856], [7.924, 5.306, 15.091], [5.626, 8.456, 21.316], [9.291, 7.856, 17.301], [2.2, 2.004, 17.484], [5.127, 0.573, 15.332], [5.521, 7.454, 17.058], [3.946, 4.687, 18.779], [3.981, 10.147, 18.596], [7.375, 5.876, 22.431], [3.875, 5.877, 22.43], [5.693, 8.557, 19.057], [9.125, 7.025, 22.852], [5.624, 9.831, 22.783], [5.194, 9.458, 16.843], [2.124, 4.584, 22.805], [5.627, 3.208, 21.337], [2.401, 0.775, 18.911], [8.003, 4.302, 13.165], [2.738, 8.501, 18.957], [0.375, 5.876, 22.43], [8.959, 3.63, 19.173], [3.874, 4.616, 20.851], [0.377, 0.62, 22.42], [0.875, 7.986, 17.255], [8.851, 8.657, 19.18], [3.784, 0.923, 16.779], [0.375, 4.618, 20.85], [5.625, 4.585, 22.805], [7.376, 4.618, 20.85], [3.938, 1.629, 13.713], [0.376, 2.095, 21.041], [9.129, 9.829, 22.785], [2.124, 7.026, 22.85], [5.032, 7.596, 14.868], [3.876, 7.34, 21.035], [0.375, 7.339, 21.033], [9.126, 8.455, 21.317], [7.416, 6.882, 17.255], [8.12, 9.546, 16.995], [2.128, 3.209, 21.336], [9.127, 1.768, 22.858], [7.375, 7.339, 21.034], [7.378, 2.094, 21.042], [0.208, 2.509, 17.847], [7.966, 4.244, 16.942], [0.373, 4.518, 18.736], [5.629, 1.769, 22.859], [2.127, 9.831, 22.785], [3.38, 6.895, 16.898], [9.444, 6.068, 18.574], [3.871, 9.865, 20.832], [5.052, 6.426, 9.546], [5.821, 2.434, 15.661], [9.677, 4.46, 13.214], [9.503, 7.778, 13.746], [8.488, 10.139, 15.589], [3.542, 3.201, 13.359], [6.336, 8.543, 13.565], [0.976, 9.194, 15.876], [2.076, 8.446, 15.011], [7.566, 1.42, 18.203], [0.894, 4.812, 16.859], [9.719, 4.199, 14.911], [9.846, 9.097, 15.352], [7.422, 7.099, 14.202], [9.385, 6.687, 15.545], [2.237, 3.443, 19.112], [6.227, 2.004, 18.823], [8.456, 9.559, 11.285], [6.566, 5.351, 11.314]]}, "structure_after_r2SCAN": {"cell_angstrom": [10.5, 10.5, 28.0], "elements": "Si O O O O Si O Si O O O O O O O O Si O O O O Si Si O Si Si Si Si O O O O O O O O O Si O O O Si Si O O O Si O Si Si Si Si O O Si O O O O O O O Si Si O O Si Si O Si O O O O O O O Hf O O O O O O Hf Hf Hf Hf Hf Hf Hf O O Hf Hf Hf Hf Hf Hf Hf Hf Hf Hf O O O O O Hf O O O Hf O O Hf O O O O O O O O O O O O O Hf O O Hf O O O O O Hf O O O O O O O Be Ta Be Be Ta Be O O O O O O O O Be Be O", "tags": "0000011001100101111111111000100010000001101111100111010010010100111111102211121211121211122221211111122122122111212211122212221222112222111221121111111111111111111", "positions_angstrom": [[9.438, 1.567, 7.277], [3.667, 6.087, 7.436], [10.252, 8.343, 5.657], [7.912, 2.169, 7.43], [0.241, 3.894, 8.558], [1.092, 10.255, 12.387], [0.798, 0.802, 13.57], [0.986, 3.529, 7.185], [6.335, 0.138, 7.192], [8.903, 4.247, 10.537], [5.078, 0.82, 11.242], [3.45, 8.221, 8.96], [4.907, 9.695, 5.3], [1.401, 2.368, 10.476], [9.073, 8.654, 8.156], [0.363, 3.548, 12.657], [1.061, 4.472, 15.163], [7.631, 0.206, 10.768], [2.931, 3.728, 12.042], [4.163, 3.91, 16.839], [2.687, 10.395, 12.074], [6.245, 6.767, 10.622], [0.686, 1.352, 15.042], [9.866, 6.16, 12.96], [10.12, 4.922, 9.642], [6.342, 1.71, 7.547], [2.511, 9.424, 8.37], [1.383, 8.343, 5.86], [0.678, 8.751, 12.794], [2.467, 2.821, 7.307], [5.47, 8.047, 7.24], [5.261, 2.635, 6.731], [6.935, 2.706, 11.448], [9.355, 0.16, 6.496], [1.267, 4.969, 6.511], [10.402, 2.577, 6.421], [9.43, 6.233, 8.897], [3.481, 10.419, 5.712], [10.253, 1.352, 8.671], [1.847, 10.422, 9.421], [5.922, 7.824, 11.874], [2.72, 5.62, 6.19], [5.216, 3.99, 15.52], [0.922, 5.033, 10.629], [6.062, 1.816, 9.138], [4.928, 9.942, 13.469], [1.442, 3.691, 11.473], [7.583, 8.795, 5.911], [6.082, 9.27, 6.376], [6.518, 1.344, 10.62], [4.125, 0.505, 12.471], [8.901, 7.686, 9.4], [2.229, 6.995, 5.426], [0.087, 0.26, 11.191], [9.071, 9.065, 6.567], [2.196, 9.582, 5.141], [1.929, 5.568, 14.361], [1.453, 8.596, 7.466], [3.56, 4.339, 5.524], [7.33, 7.47, 9.704], [3.37, 10.364, 7.352], [9.494, 8.449, 10.645], [4.518, 7.212, 8.249], [3.714, 2.834, 6.21], [9.575, 1.371, 15.5], [1.508, 2.817, 15.207], [2.483, 7.566, 17.853], [7.659, 4.14, 11.58], [6.154, 5.318, 15.647], [0.755, 1.033, 9.881], [4.311, 4.283, 14.234], [3.457, 1.497, 5.28], [0.746, 10.127, 20.648], [4.251, 2.354, 20.856], [2.38, 6.212, 18.742], [8.393, 9.072, 12.745], [5.889, 0.977, 18.949], [7.749, 0.881, 22.236], [6.085, 3.688, 18.954], [7.745, 10.127, 20.649], [7.174, 10.264, 14.64], [5.773, 6.214, 18.424], [1.478, 0.425, 16.11], [5.997, 7.288, 22.667], [7.849, 5.432, 18.555], [4.249, 0.88, 22.235], [9.201, 2.744, 17.02], [7.604, 10.168, 18.595], [3.335, 6.971, 14.717], [2.498, 8.718, 21.132], [9.498, 3.472, 21.152], [9.496, 4.846, 22.621], [2.499, 2.031, 22.672], [8.153, 5.471, 14.997], [5.998, 8.718, 21.132], [9.573, 8.043, 17.14], [2.501, 2.237, 17.355], [5.355, 0.738, 15.169], [5.817, 7.676, 16.915], [4.245, 4.948, 18.581], [4.307, 10.404, 18.41], [7.747, 6.138, 22.246], [4.247, 6.138, 22.246], [6.072, 8.836, 18.865], [9.497, 7.287, 22.667], [5.996, 10.092, 22.599], [5.342, 9.639, 16.642], [2.496, 4.846, 22.621], [5.999, 3.47, 21.153], [2.728, 1.019, 18.784], [8.159, 4.341, 13.154], [3.093, 8.727, 18.764], [0.747, 6.137, 22.245], [9.3, 3.863, 18.99], [4.246, 4.878, 20.667], [0.748, 0.881, 22.235], [1.174, 8.175, 17.107], [9.228, 8.93, 18.99], [4.058, 1.174, 16.624], [0.747, 4.879, 20.665], [5.997, 4.846, 22.62], [7.748, 4.88, 20.666], [4.104, 1.725, 13.577], [0.748, 2.356, 20.856], [9.5, 10.09, 22.6], [2.496, 7.287, 22.665], [5.308, 7.726, 14.769], [4.248, 7.602, 20.85], [0.747, 7.601, 20.848], [9.498, 8.717, 21.132], [7.705, 7.033, 17.064], [8.288, 9.662, 16.794], [2.5, 3.47, 21.152], [9.499, 2.03, 22.674], [7.747, 7.601, 20.849], [7.75, 2.356, 20.857], [0.519, 2.706, 17.703], [8.171, 4.426, 16.814], [0.686, 4.766, 18.563], [6.001, 2.03, 22.674], [2.499, 10.093, 22.6], [3.677, 7.023, 16.761], [9.746, 6.284, 18.39], [4.243, 10.126, 20.647], [5.089, 6.45, 9.554], [6.082, 2.596, 15.474], [9.829, 4.512, 13.159], [9.714, 7.84, 13.647], [8.731, 10.299, 15.423], [3.731, 3.295, 13.215], [6.552, 8.685, 13.459], [1.261, 9.316, 15.738], [2.356, 8.535, 14.872], [7.942, 1.665, 18.003], [1.278, 4.945, 16.69], [9.947, 4.288, 14.904], [10.1, 9.231, 15.22], [7.678, 7.283, 14.156], [9.698, 6.81, 15.425], [2.576, 3.687, 18.96], [6.588, 2.263, 18.594], [8.721, 9.687, 11.208], [6.643, 5.375, 11.323]]}, "run_times": ["melt and quench of 2 cells with the learned potential PET-MAD, 64 runs (163 atoms): 3,108 to 7,064 s each on 4 vCPUs (AMD EPYC).", "r²SCAN relaxation, 128 runs (163 atoms): 104 to 1,560 s each on 16 vCPUs (AMD EPYC, Intel Xeon).", "HSE06 single point, 4 runs (163 atoms): 369 to 661 s each on 16 vCPUs (AMD EPYC, Intel Xeon)."]}